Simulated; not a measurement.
{"formula": "CaV2O6·4H2O", "space_group": "P-1", "property": "band gap", "method": {"name": "HSE06, without phonons or spin–orbit coupling, but for the values that name the coupling", "program": "dft"}, "notes": ["HSE06's band edges were sought on its k-mesh, at points where the ground state's bands lie at or near their edges, and where its own levels pointed to a narrower gap. So a place that symmetry doesn't fix is usually taken from those bands, and is only rough.", "Coordinates of k are in the reciprocal axes of the conventional cell."], "structure": {"cell": {"a": 6.855, "b": 8.402, "c": 8.684, "alpha": 66.19, "beta": 78.64, "gamma": 65.87}, "sites": [["Ca", "2i", 0.1518, 0.3388, 0.3493], ["V", "2i", 0.1054, 0.1191, 0.8309], ["V", "2i", 0.3629, 0.9376, 0.1694], ["O", "2i", 0.0162, 0.6646, 0.1822], ["O", "2i", 0.0791, 1.0059, 0.1156], ["O", "2i", 0.1197, 0.6834, 0.779], ["O", "2i", 0.182, 0.1259, 0.636], ["O", "2i", 0.2122, 0.5152, 0.5085], ["O", "2i", 0.3065, 0.0297, 0.316], ["O", "2i", 0.2992, 0.3821, 0.064], ["O", "2i", 0.3772, 0.0133, 0.9164], ["O", "2i", 0.4513, 0.71, 0.264], ["O", "2i", 0.4586, 0.7857, 0.6159], ["H", "2i", 0.0483, 0.7883, 0.8183], ["H", "2i", 0.2479, 0.7048, 0.7152], ["H", "2i", 0.2295, 0.4909, 0.9664], ["H", "2i", 0.2832, 0.5941, 0.4219], ["H", "2i", 0.3185, 0.4325, 0.5949], ["H", "2i", 0.4324, 0.3129, 0.0199], ["H", "2i", 0.4174, 0.8507, 0.4973], ["H", "2i", 0.3967, 0.8939, 0.6514]], "relaxed_in": "r²SCAN", "starting_structure": "a measured one from the Crystallography Open Database"}, "values": {"band_gap_eV": 4.58, "gap_type": "indirect", "valence_top_at": "zone-boundary point k = (0.5, 0.5, 0)", "conduction_bottom_at": "near k = (−0.1, 0.36, 0.18)", "least_direct_gap_eV": 4.72, "least_direct_gap_at": "near k = (−0.37, 0.23, 0.2)", "band_gap_with_spin_orbit_eV": 4.58}, "ground_state": {"method": "r²SCAN", "program": "dft", "energy_above_hull_meV_per_atom": 4, "band_gap_eV": 3.35, "magnetic_order": "none"}, "notes_on_the_results": {"notes": ["Spin–orbit coupling doesn't change the gap in r²SCAN on this structure, and so is taken not to change HSE06's."], "on_the_method": {"known_error": "In our tests on 35 oxides of early transition metals to which it gave over 4 eV, HSE06's gap was always wider than the measured one, mostly an edge of absorption, by 1.0 eV on average."}}, "run_times": {"this_property": ["HSE06 single point with band energies (42 atoms, 18 k-points, bands at 8 k-points): 54 s on 16 vCPUs (AMD EPYC).", "r²SCAN+SOC single point with band energies (42 atoms, 36 k-points, with a search for the band edges over many further k-points): 35 s on 16 vCPUs (AMD EPYC).", "Together these used 24 vCPU-minutes.", "Of these, the runs added for a study of the band edges with spin–orbit coupling (methods run: r²SCAN+SOC) used 9.3 vCPU-minutes.", "A calculation may also rest on runs that weren't added for it."]}}